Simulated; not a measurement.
{"formula": "Sr6InAl2", "space_group": "Immm", "property": "Bader charges", "method": {"name": "r²SCAN, with Bader's analysis of the density", "program": "our DFT code", "known_error": "In our tests on over 100 crystals, our DFT code's and VASP's mean charges of an element differed by 0.01 e in the median, and by about 0.3 e at most, in perchlorates, where our DFT code's match a calculation with all the electrons."}, "notes": ["Sites are numbered by element in the order of the structure's list, and are given only where an element's atoms differ by 0.05 e or more.", "A Bader charge is not an oxidation state: in a salt it's usually smaller, and in an alloy it also counts how the atoms share the space.", "Our own script averages the atoms' charges, and gives any maximum of the density on a bond between two like atoms of a non-metal or metalloid to those atoms."], "caution": "Some of these results are doubtful; see the notes after them.", "structure": {"cell": {"a": 10.822, "b": 11.03, "c": 11.922}, "sites": [["Sr", "8l", 0, 0.2957, 0.325], ["Sr", "8m", 0.1972, 0, 0.2459], ["Sr", "8n", 0.1831, 0.2736, 0], ["In", "2a", 0, 0, 0], ["In", "2c", 0.5, 0.5, 0], ["Al", "4e", 0.3719, 0, 0], ["Al", "4j", 0.5, 0, 0.3917]], "relaxed_in": "r²SCAN", "starting_structure": "a calculated one from the Alexandria database"}, "values": {"mean_charges_e": null}, "ground_state": {"method": "r²SCAN", "program": "our DFT code", "energy_above_hull_meV_per_atom": 59, "magnetic_order": "ferromagnetic"}, "notes_on_the_results": {"notes": ["A run for this analysis departs from the ground state's: a moment differs by 1.15 μB. So one of the two isn't converged, or they are in different states. For that reason its figures, which follow, don't count as the crystal's values.", "Bader charges, in e, as each element's mean: Sr +1.12, In −2.45 and Al −1.80.", "The density has maxima away from the nuclei, whose 0.65 electrons per formula unit belong to no atom.", "Where an element's atoms differ, their charges by site are: Sr1 +1.11, Sr2 +1.07, Sr3 +1.18, In1 −2.19, In2 −2.72, Al1 −1.76 and Al2 −1.84.", "The atoms' regions have mean volumes, in Å³, of: Sr 27.8, In 73.8 and Al 50.2. They leave out 4% of the cell, where the density is under 0.001 electrons per bohr³ or belongs to no atom.", "The remaining notes are on the crystal's structure and ground state.", "DFT often gives a metal weak moments that the real one lacks, so this one's may not be real."]}, "run_times": {"this_property": ["Our DFT code, r²SCAN single point with Bader charges (18 atoms, 5×5×5 k-mesh, spin-polarised): 11 min on 16 vCPUs (AMD EPYC)."]}}